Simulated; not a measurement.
{"formula": "Ti4CrZn3", "space_group": "P4/mmm", "property": "magnetocrystalline anisotropy and orbital moments", "method": {"name": "r²SCAN with spin–orbit coupling, in the projected form, by second variation, summed by tetrahedra", "program": "dft", "known_error": "On 20 ferromagnetic metals in our tests, given their measured structures and orders, it had the measured easy direction for 16 and the anisotropy constant within a factor of two for 10, but another order can reverse its sign. r²SCAN has no unique form for spins that can tilt. On 60 random magnets with small cells, in the DFT code but with smearing, older PAW data and coarser k-meshes, the spin–orbit part in its multicollinear form, which we trust less, differed from the projected form's by a median of 21%, and had the other sign for 6. In the projected form, second variation came within 10% of self-consistent runs for 56 of the 58 of those that had both."}, "notes": ["The anisotropy is for 0 K, and includes the dipolar energy. We haven't tested the orbital moments against measurements.", "An element's sites are numbered as they come in the structure.", "The remaining notes are on the crystal's structure and ground state.", "r²SCAN puts the magnetic metals Cr, Fe and Co too low in energy beside many of their compounds, so one that has been made can seem unstable, most of all where that element is among its competing phases.", "r²SCAN can give a metal moments that are too large, or that the real one lacks, and can choose the wrong order."], "values": {"anisotropy_constant_MJ_per_m3": -0.072, "anisotropy_energy_meV_per_magnetic_atom": -0.055, "easy_plane_at_right_angles_to": "c", "direction_is_clear_of_the_k_point_error": true, "orbital_moments_μB": {"spins along c": {"Ti1": -0.004, "Ti2": -0.014, "Cr": -0.008}, "spins along a": {"Ti1": -0.004, "Ti2": -0.012, "Cr": -0.007}}}, "structure": {"cell": {"a": 3.072, "c": 12.866}, "sites": [["Ti", "2g", 0, 0, 0.1135], ["Ti", "2g", 0, 0, 0.3709], ["Cr", "1c", 0.5, 0.5, 0], ["Zn", "1d", 0.5, 0.5, 0.5], ["Zn", "2h", 0.5, 0.5, 0.2411]], "relaxed_in": "r²SCAN", "starting_structure": "a calculated one from the Alexandria database"}, "ground_state": {"method": "r²SCAN", "program": "dft", "energy_above_hull_meV_per_atom": 28, "magnetic_order": "antiferromagnetic"}, "notes_on_the_results": {"notes": ["In the calculated order, spins are parallel out to 12.66 Å, and opposed in all of the Cr–Cr pairs at 12.87 Å and in none at 13.03 Å. The real crystal's pattern can be another.", "Spin–orbit coupling is added to the collinear state by second variation. In r²SCAN the spin moments within atomic spheres are Ti1 ±0.44, Ti2 ±0.71, Cr ±1.56 μB. The magnetic atoms are taken to be those of Cr.", "The spins lie in the plane at right angles to c. Along c they cost 0.055 meV per magnetic atom more, so K = −0.072 MJ/m³.", "In meV per magnetic atom, the energy along a less that along c is made of −0.0169 from spin–orbit coupling in second variation with smearing, +0.0003 from removing the smearing and −0.0381 from the dipolar fields between the atoms (without a sample's shape). Half the change in each element's spin–orbit energy is Ti +0.0083, Cr −0.0015, Zn −0.0238. That splits what two elements cause together equally between them, and would add up to the first part if second order were exact.", "Orbital moments are means over a site's atoms, projected on orthogonalised (Löwdin) atomic orbitals, in second variation, and positive where parallel to the atom's spin.", "The dipolar part is summed over the spin density of the run without spin–orbit coupling. It leaves out each atom's field on itself, taking an atom to be all the points that lie nearest to it. With touching spheres as the atoms, it would be −0.0380 meV per magnetic atom, in place of −0.0381.", "In its projected form, r²SCAN sees the spin density only along the direction that is being tested, so a tilt of the spins away from that direction has no exchange field.", "The finest k-mesh has 1,296 points. The directions' energies are summed on it by tetrahedra, which have no smearing but converge more slowly with the k-mesh. The density, the spin and orbital moments and the elements' shares have a Gaussian smearing of 0.1 eV. The PAW data and the cutoff, of 528 eV, are the defaults of the DFT code."]}, "run_times": {"this_property": ["r²SCAN single point (16 atoms, 162 k-points, spin-polarised): 24 s on 4 vCPUs (Intel Xeon).", "NumPy and SciPy, dipolar sum over the spin density: 8 s on 4 vCPUs (Intel Xeon).", "r²SCAN single point with force-theorem magnetic anisotropy, continued from the converged state, 2 runs (16 atoms, 162 k-points, spin-polarised): 95 s and 4.9 min (1,296-point k-mesh for the non-self-consistent bands) on 4 vCPUs (Intel Xeon).", "Together these used 28 vCPU-minutes."]}}